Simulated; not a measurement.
{"formula": "Ca3Sc2ZrAs6", "space_group": "C2/m", "property": "optical response and colour of a metal", "method": {"name": "r²SCAN", "program": "dft", "known_error": "In our tests on 21 metals, its reflectance near 633 nm missed the measured one by 4 percentage points in the median, but by 19 to 28 in copper, TiN and AuAl₂, and in an earlier test by 38 in VN."}, "notes": ["The spectrum is that of independent particles, without local fields or spin–orbit coupling. The free electrons' damping isn't calculated, but taken as 0.1 eV. The transitions between bands are smeared by 0.1 eV, and their lifetimes, which would smooth peaks and dips, are left out.", "A reflectance is a flat surface's at normal incidence, and the colour is that of its mirror reflection in daylight. They and ε are means over polarisations. The film is free-standing and has that mean ε, and the sunlight is AM1.5G. The sphere is far smaller than the wavelength, and a value for a range is a mean over photon energy.", "The lowest plasmon is taken as the first energy at which ε₁ rises through zero with an ε₂ under 2, or under 5 if that zero is sharp. The strongest peak of energy loss can lie far higher. Over 8 eV ε₁ often grazes zero, so the plasmon can be many eV wide, and another zero could have counted. Its energy hasn't been tested against measurement."], "structure": {"cell": {"a": 6.903, "b": 11.943, "c": 7.156, "beta": 108.73}, "sites": [["Ca", "2a", 0, 0, 0], ["Ca", "4g", 0, 0.333, 0], ["Sc", "4h", 0, 0.1666, 0.5], ["Zr", "2d", 0, 0.5, 0.5], ["As", "4i", 0.243, 0, 0.7234], ["As", "8j", 0.2403, 0.3342, 0.7237]], "relaxed_in": "r²SCAN", "starting_structure": "a calculated one from the Alexandria database"}, "values": {"unscreened_plasma_energy_of_free_electrons_eV": 3.19, "least_unscreened_plasma_energy_over_polarisations_eV": 2.49, "polarisation_of_plasmon_and_onset": "in the direction in which the crystal conducts best", "lowest_plasmon_eV": 16.19, "interband_onset_eV": null, "reflectance_percent": {"450 nm": 26, "550 nm": 38, "633 nm": 38, "650 nm": 38}, "permittivity_at_633_nm": {"ε1": 3.3, "ε2": 10}, "interband_ε2": {"0.5 eV": 11, "0.75 eV": 20, "1 eV": 12, "1.25 eV": 8.8, "1.5 eV": 13, "2 eV": 10, "3 eV": 5.5, "5 eV": 9.7}, "colour_CIELAB": {"L*": 68, "a*": -5, "b*": 13, "C*": 14}, "sunlight_absorbed_by_an_opaque_piece_percent": 59, "daylight_through_a_10_nm_film_percent": 43, "width_of_hyperbolic_range_eV": 0.0, "absorption_of_a_small_sphere_in_water_um2_per_um3": {"400 to 700 nm": 20, "700 to 1350 nm": 9.2}, "mean_interband_ε2_from_800_to_2500_nm": 14}, "ground_state": {"method": "r²SCAN", "program": "dft", "energy_above_hull_meV_per_atom": 69, "magnetic_order": "none"}, "notes_on_the_results": {"notes": ["The free electrons' plasma energy is 3.19 eV (3.5 along a, 3.5 along b and 2.5 perpendicular to the ab plane). The plasmon is given for light polarised in the direction in which the crystal conducts best. That polarisation's ε₁ first rises through zero at 1.17 eV, but with an ε₂ of 8.1 that is too damped to count as a plasmon. The lowest zero that is sharp, or has little loss, is the plasmon at 16.19 eV.", "Up to 8 eV, the mean ε₂ of the transitions between bands has local peaks of 21 at 0.7 eV, 13 at 1.5 eV, 10 at 4.8 eV and 6.8 at 7.6 eV. For light polarised in the direction in which the crystal conducts best, the ε₂ of the transitions between bands is already over 1 at 0.3 eV, the lowest energy that is looked at, so no onset is given. A clear window, in which it stays under 1 just above the plasmon, is looked for only where the plasmon lies under 5 eV.", "At 633 nm, depending on the polarisation, the reflectance runs from 35 to 39%, a contrast of 4 points.", "Between 0.5 and 5 eV, a small sphere of it in water absorbs with its most prominent peak at 2.61 eV, where its cross-section for each volume is 28 μm² per μm³ and ε is −0.04 + 6.3i for the polarisation that absorbs most. By 5 eV that cross-section has risen further, to 47. The sphere's plasmon needs ε₁ near −3.5 and a small ε₂.", "From 5.01 eV to 6.30 eV, ε₁ is negative for one polarisation and positive for another, and that is the widest of several such stretches. But to count as hyperbolic it has to be larger in size than ε₂ in both, and no such range is 0.05 eV wide. Within that stretch it comes nearest at 5.68 eV, where ε is −1.2 + 6.2i along a and 1.1 + 7.7i perpendicular to the ab plane."]}, "run_times": {"this_property": ["r²SCAN single point with independent-particle optics (12 atoms, 240 k-points, 187 bands, k·p interpolation between the k-points): 55 s on 16 vCPUs (AMD EPYC)."]}}